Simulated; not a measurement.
{"formula": "C2H12MoN6O4", "space_group": "P2_1/m", "property": "band gap", "method": {"name": "HSE06, without phonons or spin–orbit coupling, but for the values that name the coupling", "program": "dft", "known_error": "In our tests on crystals of molecules or rare-gas atoms, HSE06's gap was 2 to 4.6 eV narrower than our G₀W₀'s and 3.8 narrower than one measured band gap, though 0.3 above one edge of absorption."}, "notes": ["HSE06's band edges were sought on its k-mesh, at points where the ground state's bands lie at or near their edges, and where its own levels pointed to a narrower gap. So a place that symmetry doesn't fix is usually taken from those bands, and is only rough.", "Coordinates of k are in the reciprocal axes of the conventional cell."], "values": {"band_gap_eV": 5.7, "gap_type": "indirect", "valence_top_at": "Γ", "conduction_bottom_at": "near k = (0.5, 0.42, 0)", "least_direct_gap_eV": 5.77, "least_direct_gap_at": "zone-boundary point k = (0.5, 0, −0.5)", "band_gap_with_spin_orbit_eV": 5.7}, "structure": {"cell": {"a": 6.451, "b": 7.039, "c": 10.303, "beta": 98.44}, "sites": [["Mo", "2e", 0.2301, 0.25, 0.24], ["C", "2e", 0.4197, 0.25, 0.8882], ["C", "2e", 0.8008, 0.25, 0.4981], ["O", "2e", 0.2467, 0.25, 0.4117], ["O", "2e", 0.4897, 0.25, 0.1999], ["O", "4f", 0.1004, 0.0409, 0.1768], ["N", "2e", 0.6265, 0.25, 0.8904], ["N", "2e", 0.8854, 0.25, 0.6238], ["N", "4f", 0.237, 0.5863, 0.5662], ["N", "4f", 0.3185, 0.0853, 0.8897], ["H", "4f", 0.1015, 0.6272, 0.3235], ["H", "4f", 0.1594, 0.0756, 0.8788], ["H", "4f", 0.2326, 0.0386, 0.5153], ["H", "4f", 0.2936, 0.6273, 0.1195], ["H", "4f", 0.3212, 0.5939, 0.657], ["H", "4f", 0.3965, 0.5379, 0.8774]], "relaxed_in": "r²SCAN+rVV10", "starting_structure": "a calculated one from the Materials Project"}, "ground_state": {"method": "r²SCAN+rVV10", "program": "dft", "energy_above_hull_meV_per_atom": 7, "band_gap_eV": 4.64, "magnetic_order": "none"}, "notes_on_the_results": {"notes": ["Spin–orbit coupling doesn't change the gap in r²SCAN on this structure, and so is taken not to change HSE06's."]}, "run_times": {"this_property": ["HSE06 single point with band energies (50 atoms, 12 k-points, bands at 9 k-points): 28 s on 16 vCPUs (AMD EPYC).", "r²SCAN single point, 2 runs (50 atoms): 7 s (24 k-points) and 12 s (90 k-points) on 16 vCPUs (AMD EPYC).", "r²SCAN single point with band energies, 3 runs (50 atoms, 24 k-points): from 8 s (bands at 24 k-points) to 20 s (bands at 74 k-points) on 16 vCPUs (AMD EPYC), summing to 43 s.", "r²SCAN+SOC single point with band energies (50 atoms, 24 k-points, with a search for the band edges over many further k-points): 25 s on 16 vCPUs (AMD EPYC).", "Together these used 31 vCPU-minutes.", "Of these, the runs added for a study of the band edges with spin–orbit coupling (methods run: r²SCAN, r²SCAN+SOC) used 23 vCPU-minutes.", "A calculation may also rest on runs that weren't added for it."]}}